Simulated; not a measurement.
{"formula": "Ca3Ag8Au", "space_group": "R3m", "property": "plasma frequency and Fermi velocity", "method": {"name": "r²SCAN", "program": "The DFT code and BoltzTraP2 26.3.1", "known_error": "In our tests on 28 metals, its plasma frequencies missed the measured ones by 13% in the median and were mostly too high, most of all in the magnets Fe and FeSn, at 1.7 and 2.6 times the measured."}, "notes": ["BoltzTraP2 interpolated the bands from 1794 irreducible k-points. The sums over the Fermi surface are at 300 K, without spin–orbit coupling. The plasma frequency is Drude's, unscreened. All electrons are taken to have one mean free path λ, which isn't calculated. Correlations that make electrons heavier are left out."], "structure": {"cell": {"a": 5.6, "c": 27.651}, "sites": [["Ca", "3a", 0, 0, 0], ["Ca", "3a", 0, 0, 0.1307], ["Ca", "3a", 0, 0, 0.5216], ["Ag", "3a", 0, 0, 0.32], ["Ag", "3a", 0, 0, 0.8202], ["Ag", "9b", 0.1667, 0.8333, 0.403], ["Ag", "9b", 0.1679, 0.8321, 0.9037], ["Au", "3a", 0, 0, 0.6382]], "relaxed_in": "r²SCAN", "starting_structure": "a calculated one from the Alexandria database"}, "values": {"plasma_frequency_eV": 4.22, "rms_fermi_velocity_1e5_m_per_s": 5.78, "resistivity_times_mean_free_path_1e-16_ohm_m2": 17.6, "lowest_plasma_frequency_eV": 3.98, "highest_plasma_frequency_eV": 4.66, "resistivity_times_mean_free_path_along_best_axis_1e-16_ohm_m2": 15.7, "resistivity_times_mean_free_path_along_worst_axis_1e-16_ohm_m2": 18.8}, "ground_state": {"method": "r²SCAN", "program": "dft", "energy_above_hull_meV_per_atom": 70, "magnetic_order": "none"}, "notes_on_the_results": {"notes": ["The plasma frequency is 3.98 eV in the ab plane and 4.66 along c, with a root mean square of 4.22. On their own k-mesh, these sums have 0.43 states per eV and atom at the Fermi level.", "The resistivity times λ is 18.8 × 10⁻¹⁶ Ω m² in the ab plane and 15.7 along c, with a harmonic mean of 17.6."]}, "run_times": {"this_property": ["r²SCAN single point with band energies (12 atoms, 196 k-points, bands at 42 k-points): 65 s on 4 vCPUs (Intel Xeon).", "r²SCAN single point with band energies, 10 runs (12 atoms, 196 k-points): from 28 s (bands at 98 k-points) to 2.7 min (bands at 598 k-points) on 16 vCPUs, summing to 14 min.", "BoltzTraP2, band interpolation and Boltzmann transport, 5 runs (12 atoms, 7 bands): from 8 s (42 irreducible k-points) to 22 s (1,794 irreducible k-points) on 4 vCPUs (AMD EPYC), summing to 59 s.", "Together these used 3.9 vCPU-hours."]}}